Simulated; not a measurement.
{"formula": "InAlTeO6", "space_group": "P-31c", "property": "effective masses", "method": {"name": "r²SCAN without spin–orbit coupling or phonons, as the bare bands' conductivity masses, averaged over each edge's carriers at 300 K", "program": "The DFT code and BoltzTraP2 26.3.1", "known_error": "We have no test on bands as narrow as its holes', whose masses depend strongly on the functional, and whose real carriers often hop as small polarons, while in our tests the electrons' masses of 12 semiconductors were 8% off HSE06's."}, "notes": ["A carrier's mass is the harmonic mean over directions.", "The distance to the next band is the least at one k-point, among the states within 0.1 eV of the edge.", "Coordinates of k are in the reciprocal axes of the conventional cell.", "The remaining notes are on the crystal's structure and ground state.", "The gap in r²SCAN is typically 20 to 30% too narrow, by our tests."], "caution": "Some of these results are doubtful; see the notes after them.", "structure": {"cell": {"a": 4.998, "c": 9.197}, "sites": [["In", "2b", 0, 0, 0], ["Al", "2c", "1/3", "2/3", 0.25], ["Te", "2d", "2/3", "1/3", 0.25], ["O", "12i", 0.0031, 0.3611, 0.1371]], "relaxed_in": "r²SCAN", "starting_structure": "a calculated one from the Alexandria database"}, "values": {"electron_mass_mₑ": 0.31, "electron_masses_by_direction_mₑ": {"in the ab plane": 0.3, "along c": 0.33}, "electron_density_of_states_mass_mₑ": 0.31, "effective_density_of_conduction_states_at_300_K_per_cm3": 4.2e+18, "conduction_bottom_at": "Γ", "distance_to_the_next_conduction_band_eV": 1.73, "hole_mass_mₑ": 7.5, "hole_masses_by_direction_mₑ": {"in the ab plane": 16, "along c": 3.6}, "hole_density_of_states_mass_mₑ": 23, "effective_density_of_valence_states_at_300_K_per_cm3": 2.7e+21, "valence_top_at": "near k = (0.59, −0.18, 0.34)", "distance_to_the_next_valence_band_eV": 0.0}, "ground_state": {"method": "r²SCAN", "program": "dft", "energy_above_hull_meV_per_atom": 12, "magnetic_order": "none"}, "notes_on_the_results": {"notes": ["The valence band comes within 0.02 eV of its top at a point near k = (0.67, −0.33, 0.33) too.", "HSE06 puts the valence top near k = (0.25, 0, 0), so the holes' masses may differ from these."]}, "run_times": {"this_property": ["r²SCAN single point with band energies, 3 runs (18 atoms, 48 k-points): from 7 s (bands at 1 k-point) to 10 s (bands at 22 k-points) on 4 vCPUs (AMD EPYC), summing to 27 s.", "r²SCAN single point with band energies, 4 runs (18 atoms, 48 k-points): from 14 s (bands at 262 k-points) to 17 s (bands at 320 k-points) on 16 vCPUs (AMD EPYC), summing to 64 s.", "BoltzTraP2, band interpolation and Boltzmann transport (18 atoms, 7 bands, 564 irreducible k-points): 32 s on 4 vCPUs (AMD EPYC).", "Together these used 21 vCPU-minutes."]}}